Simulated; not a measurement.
{"formula": "BaIr2P2", "space_group": "P3_221", "property": "electric field gradients and quadrupole couplings", "method": {"name": "r²SCAN", "program": "dft", "known_error": "These runs use's own PAW data, which differ from the ground state's."}, "notes": ["The gradients are for atoms at rest. Vzz is the tensor's principal value of largest size. A coupling is the size of eQVzz/h, for the isotope's tabulated quadrupole moment Q (Stone, IAEA, INDC(NDS)-0833, 2021). A site's number counts its element's sites in the structure's order.", "Spin–orbit coupling is left out, which can move the gradients at and beside Ir. In our tests it moved some heavy elements' by next to nothing, and Bi's in Bi₂Se₃ by over half.", "The remaining notes are on the crystal's structure and ground state.", "The ground state's two gaps alone don't show whether spin–orbit coupling has inverted the bands.", "With spin–orbit coupling a gap in r²SCAN is usually too narrow, unless the bands are inverted, so it needn't be nearer the real one than the gap without."], "caution": "The crystal's structure or ground state is in some doubt; see the notes after the results.", "structure": {"cell": {"a": 6.851, "c": 7.23}, "sites": [["Ba", "3a", 0.4052, 0, "2/3"], ["Ir", "3a", 0.8788, 0, "2/3"], ["Ir", "3b", 0.4937, 0, "1/6"], ["P", "6c", 0.1297, 0.7909, 0.0412]], "relaxed_in": "r²SCAN", "starting_structure": "a guess, made by putting other elements into another crystal's structure, and relaxing or resizing it with learned potentials"}, "values": {"sites": {"Ba": {"Vzz_1e21_V_per_m2": 6.63, "asymmetry": 0.66, "isotope": "137Ba", "quadrupole_coupling_size_MHz": 37.8, "highest_NQR_line_MHz": 20.3}, "Ir1": {"Vzz_1e21_V_per_m2": -14.9, "asymmetry": 0.77, "Vzz_axis": "at 88° to its shortest bond (to P)", "isotope": "191Ir", "quadrupole_coupling_size_MHz": 295, "highest_NQR_line_MHz": 161}, "Ir2": {"Vzz_1e21_V_per_m2": 16.0, "asymmetry": 0.68, "Vzz_axis": "at 44° to its shortest bond (to P)", "isotope": "191Ir", "quadrupole_coupling_size_MHz": 316, "highest_NQR_line_MHz": 170}, "P": {"Vzz_1e21_V_per_m2": -2.05, "asymmetry": 0.57}}}, "ground_state": {"method": "r²SCAN", "program": "dft", "energy_above_hull_meV_per_atom": 25, "magnetic_order": "none"}, "notes_on_the_results": {"notes": ["By Löwdin's projections in the DFT code, Ir1's d orbitals hold 8.02 electrons, and dxy + dx²−y² − (dxz + dyz)/2 − dz² is −0.11, with z along the axis of Vzz; Ir2's d orbitals hold 8.05 electrons, and dxy + dx²−y² − (dxz + dyz)/2 − dz² is −0.03, with z along the axis of Vzz. These counts move charge from anions to cations, so they compare only between sites with like neighbours, and to about 0.03 electron. A positive imbalance makes Vzz more positive, but uneven p orbitals, which aren't counted, often outweigh it.", "The gradient at Ir1 and Ir2 is less sure than the known error says.", "The remaining notes are on the crystal's structure and ground state.", "The crystal lies 25 meV per atom above another structure of this formula, one from Alexandria in space group C2/c.", "In r²SCAN, a gap as narrow as this crystal's is often half the real one, or less."]}, "run_times": {"this_property": ["r²SCAN single point with electric field gradients (15 atoms, 144 k-points): 40 s on 4 vCPUs (Intel Xeon).", "r²SCAN single point (15 atoms, 144 k-points): 56 s on 4 vCPUs (Intel Xeon).", "Together these used 6.4 vCPU-minutes."]}}